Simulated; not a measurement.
{"property": "binding energies and charge levels of a defect pair", "host": "4H-SiC", "formula": "SiC", "space_group": "P6_3mc", "defect": "Ge on a site of Si next to an interstitial O", "symbol": "Ge_Si–O_i", "method": "The defects' values and the gaps are calculated by DFT, and not measured. The main ones are the hybrid HSE06's, with r²SCAN's beside them where those were obtained. The program is the DFT code, a plane-wave PAW code, at 420 eV, with one mean-value k-point in each supercell. In every functional the cell is held at r²SCAN's lattice, and the host's sites and the distances between them are r²SCAN's. At each charge r²SCAN relaxed many starts in the small cell (sites, bonds made or broken, spins and random moves), and the best of those in the main cell. HSE06 then relaxed the best few at the charges that might be stable, with further starts where a carrier might settle on one atom. In the main cell the lowest states' energies add r²SCAN's change from that k-point to a 2×2×2 mesh. Charged cells have Kumagai and Oba's correction (Phys. Rev. B 89, 195205), by our own code, with the static permittivity. Band edges are the perfect crystal's in the same functional, a hybrid's from a coarse mesh plus r²SCAN's change to a fine one, and they aren't shifted to the measured gap. As a check of the size, r²SCAN's lowest structures were relaxed again in the large cell. There is no spin–orbit coupling, dispersion term or vibrational energy. Each run's spin is collinear and fixed. Open shells with no net spin were tried only on dangling bonds in a covalent crystal, or where some moments had turned over by themselves. Holes on separate anions were mostly tried only with parallel spins, so their net spin is undecided.", "known_error": "Against 60 measured levels of pairs, most of them in Si and none a deep one in an oxide, this method's HSE06 missed by 0.09 eV on average and by at most 0.42, so close levels or spins may be in the wrong order, and 14 of the 60 came out metastable or at or beyond a band's edge. Against 18 measured binding energies HSE06 missed by 0.21 eV on average and by at most 0.74, nearly always binding too strongly. Other functionals' values weren't checked against measurements. Levels in wide-gap oxides and nitrides are probably less sure, since they move with the share of exact exchange. The large cell moved about 95% of r²SCAN's levels and bindings by 0.09 eV or less, though it tends to move a layered host's further. Searching 61 defects again, with three times the random moves, found a lower state in HSE06 for 5 of them, by 0.2 to 0.5 eV, and at 7 of 183 stable charges.", "definitions": "The two parts are nearest neighbours of their kinds of site, and an interstitial lies beside its partner or on an atom beside it. A binding energy is the separate parts' energy less the pair's, so it's positive where they attract. At a fixed charge the parts share it in the cheapest way that their counted states allow, which may leave a hole (h⁺) or an electron (e⁻) to the crystal. At a given Fermi level each has its own stable charge, and electrons come and go at that level. A neutral defect is the lowest of its neutral state and its charged ones with their carriers given to the crystal, at the band's edge or self-trapped. Each charge has the lowest sites, shape and spin that were found for it, so a level may join states on unlike sites. Levels are thermodynamic. Stable charges, structures and unlabelled values are HSE06's. A level at or just beyond an edge is of a localised state, and may lie inside the real gap, above all where HSE06's is too narrow. Another functional's values are for the same charges, from its own valence band, and may lie outside its own gap. They're left out where no such state was obtained in it, or its lowest isn't counted. A state isn't counted if a carrier has over 30% of its weight spread on the far half of the atoms, so shallow, hydrogen-like levels are missing, and such a donor or acceptor shows as charged across the gap. Nor is one in which the host breaks down at an extreme charge, by joining its anions with more holes than the parts bring or by further atoms leaving their sites, though most that have a milder charge's shape do count, as do most pairs with v_O at +2. Such states weren't searched in full. A state's energy is its cell's less the perfect cell's, with its electrons exchanged at the valence band's top and no reservoir for its atoms. Its nearest atoms are in Å from its middle. An atom's moment is the spin in its share of the cell, which can be a neighbour's dangling bond's. A small v is a vacancy.", "notes_with_values_in_HSE06_unless_they_name_another_method": [], "band_gap_eV": {"HSE06": 3.14, "r2SCAN": 2.6}, "binding_energies": {"at_fixed_charge": [{"reaction": "Ge_Si(0) + O_i(+1) → Ge_Si–O_i(+1)", "binding_eV": {"HSE06": -0.22, "r2SCAN": -0.22, "r2SCAN_in_the_large_cell": -0.21}}, {"reaction": "Ge_Si(0) + O_i(0) → Ge_Si–O_i(0)", "binding_eV": {"HSE06": -0.11, "r2SCAN": -0.11, "r2SCAN_in_the_large_cell": -0.11}}, {"reaction": "Ge_Si(0) + O_i(-2) → Ge_Si–O_i(-2)", "binding_eV": {"HSE06": -0.12, "r2SCAN": -0.11, "r2SCAN_in_the_large_cell": -0.11}}], "by_fermi_level_in_HSE06": [{"fermi_level": "the valence band's top", "reaction": "Ge_Si(0) + O_i(+1) → Ge_Si–O_i(+1)", "binding_eV": {"HSE06": -0.22}}, {"fermi_level": "mid-gap", "reaction": "Ge_Si(0) + O_i(0) → Ge_Si–O_i(0)", "binding_eV": {"HSE06": -0.11}}, {"fermi_level": "the conduction band's bottom", "reaction": "Ge_Si(0) + O_i(-2) → Ge_Si–O_i(-2)", "binding_eV": {"HSE06": -0.12}}], "between_neutral_defects_in_HSE06": {"binding_eV": {"HSE06": -0.11}, "with_their_carriers_in_the_crystal": []}}, "stable_charges_in_HSE06": [1, 0, -2], "charge_transition_levels": [{"transition": "(+1/0)", "above_valence_band_eV": {"HSE06": 0.26, "r2SCAN": -0.05, "r2SCAN_in_the_large_cell": -0.01}, "below_conduction_band_in_HSE06_eV": 2.88}, {"transition": "(0/-2)", "above_valence_band_eV": {"HSE06": 2.5, "r2SCAN": 2.02, "r2SCAN_in_the_large_cell": 2.01}, "below_conduction_band_in_HSE06_eV": 0.64}], "levels_of_metastable_charges_between": [{"transition": "(-1/-2)", "above_valence_band_eV": {"HSE06": 1.66, "r2SCAN": 1.21}, "below_conduction_band_in_HSE06_eV": 1.48}], "levels_at_or_just_beyond_an_edge_in_HSE06": [{"transition": "(+2/+1)", "above_valence_band_eV": {"HSE06": -0.07, "r2SCAN": -0.43, "r2SCAN_in_the_large_cell": -0.43}, "below_conduction_band_in_HSE06_eV": 3.21}], "parts_alone": {"Ge_Si": {"stable_charges_in_HSE06": [0], "charge_transition_levels": []}, "O_i": {"stable_charges_in_HSE06": [1, 0, -2], "charge_transition_levels": [{"transition": "(+1/0)", "above_valence_band_eV": {"HSE06": 0.37, "r2SCAN": 0.06, "r2SCAN_in_the_large_cell": 0.1}, "below_conduction_band_in_HSE06_eV": 2.77}, {"transition": "(0/-2)", "above_valence_band_eV": {"HSE06": 2.49, "r2SCAN": 2.01, "r2SCAN_in_the_large_cell": 2.01}, "below_conduction_band_in_HSE06_eV": 0.65}], "levels_of_metastable_charges_between": [{"transition": "(-1/-2)", "above_valence_band_eV": {"HSE06": 1.64, "r2SCAN": 1.19}, "below_conduction_band_in_HSE06_eV": 1.5}]}}, "states": [{"method": "HSE06, with r²SCAN's change to the finer mesh in its energy", "charge": 2, "stable_for_fermi_levels_eV": null, "net_spin_μB": 0, "structure": "One O lies 0.72 Å from a 4-fold site of C, with 1 C at 1.30 Å, 1 Si at 1.73 Å and 1 Ge at 2.08 Å. One Ge lies 0.36 Å from a 4-fold site of Si, with 3 C at 1.88 to 1.91 Å and 1 O at 2.08 Å. Those two atoms are 2.08 Å apart. Of the host's other atoms, these have drawn apart: Si–C from 1.89 to 2.65 Å.", "energy_eV": {"HSE06": -4221.766}, "of_which_Kumagai_Oba_correction_eV": 0.874}, {"method": "HSE06, with r²SCAN's change to the finer mesh in its energy", "charge": 1, "stable_for_fermi_levels_eV": [0.0, 0.26], "net_spin_μB": 1, "structure": "One O lies 0.83 Å from a 4-fold site of C, with 1 C at 1.37 Å and 2 Si at 1.73 to 1.78 Å. One Ge lies on a 4-fold site of Si, with 4 C at 1.88 to 1.94 Å. Those two atoms are 2.71 Å apart. Of the host's other atoms, these have drawn apart: Si–C from 1.89 to 2.53 Å and C–Si from 1.88 to 2.50 Å. Its largest moments, in μB, are 0.70 on C.", "energy_eV": {"HSE06": -4221.84}, "of_which_Kumagai_Oba_correction_eV": 0.267, "nearest_atoms": ["O 0.85 0.85 -0.63", "Ge -0.85 -0.85 0.63", "C 0.88 -0.25 0.20", "Si 0.82 0.32 -2.27", "Si 0.83 2.24 0.49", "C -0.75 -2.62 -0.13", "C -0.75 -0.73 2.55", "C -2.29 0.22 -0.12", "C 0.82 2.08 -2.75"], "next_state_found": {"method": "HSE06, with r²SCAN's change to the finer mesh in its energy", "higher_by_eV": {"HSE06": 0.04}, "net_spin_μB": 1, "structure": "One O lies 0.82 Å from a 4-fold site of C, with 1 C at 1.36 Å, 1 Si at 1.68 Å and 1 Ge at 1.94 Å. One Ge lies on a 4-fold site of Si, with 3 C at 1.89 to 1.93 Å and 1 O at 1.94 Å. Those two atoms are 1.94 Å apart. Of the host's other atoms, these have drawn apart: Si–C from 1.89 to 2.61 Å. Its largest moments, in μB, are 0.67 on C."}}, {"method": "HSE06, with r²SCAN's change to the finer mesh in its energy", "charge": 0, "stable_for_fermi_levels_eV": [0.26, 2.5], "net_spin_μB": 0, "structure": "One O lies 0.98 Å from a 4-fold site of C, with 1 C at 1.39 Å and 2 Si at 1.59 to 2.04 Å. One Ge lies on a 4-fold site of Si, with 4 C at 1.91 to 1.95 Å. Those two atoms are 2.70 Å apart. Of the host's other atoms, these have drawn apart: Si–C from 1.89 to 2.78 Å.", "energy_eV": {"HSE06": -4221.582}, "of_which_Kumagai_Oba_correction_eV": 0, "nearest_atoms": ["O 0.82 0.74 -0.78", "Ge -0.82 -0.74 0.78", "C 0.83 0.19 0.49", "Si 0.77 0.24 -2.29", "C -0.79 -0.70 2.71", "C -0.77 -2.53 0.01", "C -2.34 0.22 0.02", "Si 0.78 2.02 0.81", "C 0.76 2.06 -2.69"], "next_state_found": {"method": "HSE06, with r²SCAN's change to the finer mesh in its energy", "higher_by_eV": {"HSE06": 0.07}, "net_spin_μB": 0, "structure": "One O lies between the sites, with 1 C at 1.38 Å and 1 Si at 1.59 Å. One Ge lies on a 4-fold site of Si, with 4 C at 1.92 to 1.95 Å. Those two atoms are 2.85 Å apart. Of the host's other atoms, these have drawn apart: Si–C from 1.89 to 2.78 Å."}}, {"method": "HSE06, with r²SCAN's change to the finer mesh in its energy", "charge": -1, "stable_for_fermi_levels_eV": null, "net_spin_μB": 1, "structure": "One O lies between the sites, with 1 C at 1.39 Å and 2 Si at 1.62 to 2.05 Å. One Ge lies on a 4-fold site of Si, with 4 C at 1.91 to 1.95 Å. Those two atoms are 2.71 Å apart. Of the host's other atoms, these have drawn apart: Si–C from 1.89 to 2.82 Å. Its largest moments, in μB, are 0.18 on Si.", "energy_eV": {"HSE06": -4218.252}, "of_which_Kumagai_Oba_correction_eV": 0.039}, {"method": "HSE06, with r²SCAN's change to the finer mesh in its energy", "charge": -2, "stable_for_fermi_levels_eV": [2.5, 3.14], "net_spin_μB": 0, "structure": "One Ge lies on a 4-fold site of Si, with 4 C at 1.97 Å. One O lies between the sites, with 3 Si at 1.72 Å. Those two atoms are 2.67 Å apart.", "energy_eV": {"HSE06": -4216.589}, "of_which_Kumagai_Oba_correction_eV": 0.457, "nearest_atoms": ["Ge -0.76 0.44 1.01", "O 0.76 -0.44 -1.01", "Si -0.66 -1.28 -1.50", "Si 0.77 1.21 -1.50", "Si 2.19 -1.27 -1.49", "C -0.83 -1.44 0.42", "C 0.83 1.44 0.42", "C -2.37 1.37 0.35", "C -0.78 0.45 2.98", "C -0.90 0.52 -2.23", "C 0.77 -2.36 -2.24", "C 2.43 0.52 -2.24", "C 2.37 -1.37 0.45"], "next_state_found": {"method": "HSE06, with r²SCAN's change to the finer mesh in its energy", "higher_by_eV": {"HSE06": 0.24}, "net_spin_μB": 0, "structure": "One Ge lies on a 4-fold site of Si, with 4 C at 1.99 to 2.00 Å and 1 O at 2.00 Å. One O lies between the sites, with 3 Si at 1.74 to 1.75 Å and 1 Ge at 2.00 Å. Those two atoms are 2.00 Å apart."}}], "search": {"charges_tried": [-4, -3, -2, -1, 0, 1, 2, 3, 4], "r2SCAN_relaxations_in_the_small_cell": 532, "r2SCAN_relaxations_in_the_main_cell": 44, "HSE06_relaxations": 22}, "host_crystal": {"lattice": "relaxed in r²SCAN", "primitive_cell_Å": ["3.0775 0.0000 0.0000", "-1.5388 2.6652 0.0000", "0.0000 0.0000 10.0765"], "atoms_Å": ["Si 0.0000 0.0000 10.0762", "Si 0.0000 0.0000 5.0380", "Si 0.0000 1.7768 2.5194", "Si 1.5388 0.8884 7.5577", "C 0.0000 0.0000 1.8885", "C 0.0000 0.0000 6.9268", "C 0.0000 1.7768 4.4143", "C 1.5388 0.8884 9.4526"], "static_permittivity_in_r2SCAN_xx_yy_zz": [9.7, 9.7, 10.4], "supercells": {"small": {"atoms": 96, "nearest_image_Å": 10.7}, "main": {"atoms": 160, "nearest_image_Å": 12.3, "matrix": [[0, 4, 0], [2, -1, -1], [-5, -2, 0]], "k_point": [0.188, 0.145, 0.25]}, "large": {"atoms": 320, "nearest_image_Å": 15.9}}}, "run_times": ["search of many r²SCAN relaxations, four at a time, in the small cell, 13 runs (96 to 97 atoms): 496 to 1,219 s each on 16 vCPUs (AMD EPYC).", "r²SCAN relaxation, in the main cell, 45 runs: 28 to 292 s each on 8 vCPUs (AMD EPYC, Intel Xeon).", "HSE06 band edges, in the primitive cell (8 atoms): 8 s on 32 vCPUs (AMD EPYC).", "r²SCAN band edges, in the primitive cell, 2 runs (8 atoms): 6 to 10 s each on 32 vCPUs (AMD EPYC).", "HSE06 relaxation, in the main cell, 23 runs: 5 to 14 s each on one H100.", "r²SCAN single point, in the main cell on 2×2×2 k-points, 30 runs: 34 to 93 s each on 16 vCPUs (AMD EPYC).", "r²SCAN single point, in the main cell, 14 runs: 17 to 83 s each on 8 vCPUs (AMD EPYC, Intel Xeon).", "r²SCAN relaxation, in the large cell: 31 s on 32 vCPUs (AMD EPYC).", "r²SCAN relaxation, in the large cell, 4 runs: 5 to 7 s each on one H100."]}